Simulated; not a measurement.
{"formula": "Ca5(BO3)3F", "space_group": "Cm", "property": "point defect", "of": {"defect": "O vacancy", "site": ["O", "4b", 0.4321, 0.2282, 0.2368]}, "method": {"name": "r²SCAN supercell at one k-point, searched from several starting structures in PBEsol, corrected for its size, and set against HSE06's band edges", "program": "VASP 6.6.1, with our DFT code for the band edges and the permittivity, and pydefect 0.10.1 for the correction", "known_error": "Seven anion vacancies' levels were 0.6 eV from measured ones on average; formation energies were 0.5 eV off for Schottky and Frenkel pairs, nearly all in halides, and a like calculation of neutral oxygen vacancies was 0.8 eV off."}, "notes": ["Charges from +2 to 0 were calculated, in a supercell of 72 atoms whose images lie 9.7 Å apart. There, at one mean-value k-point, away from Γ, VASP relaxed seven defect structures with PBEsol, and then, with r²SCAN, the best at each charge that the defect held. A relaxation stops, often at its first step in the second functional, once it is predicted to gain under 4 meV more in the first or 8 meV in the second, and that gain is counted. One that runs out of steps may have up to 50 meV left. The size correction (after Kumagai and Oba) uses a static permittivity of 7.2 to 14.9 by axis. Of three sites it is on the one that is lowest at a charge of +2, by 0.20 and 0.27 eV in PBEsol. Its other charges were started only there, and on another site its levels may differ. Of the five sites that O has, only three were calculated.", "The remaining notes are on the crystal's structure and ground state.", "The gap in r²SCAN is typically 20 to 30% too narrow, by our tests."], "caution": "Some of these results are doubtful; see the notes after them.", "values": {"host_band_gap_eV": 6.04, "stable_charges": [2, 1, 0], "further_charges_may_be_stable": true, "transition_levels": [{"charges": "+2/+1", "above_valence_band_eV": 2.94, "below_conduction_band_eV": 3.1}, {"charges": "+1/0", "above_valence_band_eV": 3.47, "below_conduction_band_eV": 2.58}], "formation_energy_with_fermi_level_at_valence_band_top_eV": {"+2": -4.68, "+1": -1.74, "0": 1.72}, "formation_energy_with_fermi_level_in_mid_gap_eV": 1.28, "growth_for_these_energies": {"favours_the_defect": "most", "chemical_potentials_from_elements_at_0_K_eV": {"O": -4.9}, "in_equilibrium_with": ["solid Ca₃(BO₃)₂ from the Materials Project", "solid CaB₆ from the Materials Project", "solid CaO from the Materials Project"]}, "opposite_growth": {"chemical_potentials_from_elements_at_0_K_eV": {"O": -1.1}, "in_equilibrium_with": ["O₂ gas at 1000 K and 1 bar"], "adds_to_formation_energy_eV": 3.8}, "unpaired_electrons": {"+2": 0, "+1": 1, "0": 0}, "capture_of_a_carrier": {"charge_before": 2, "captures": "electron", "zero_phonon_line_eV": 3.1, "relaxation_energy_eV": 2.12, "mean_phonon_energy_meV": null, "huang_rhys_factor": null, "classical_barrier_to_nonradiative_capture_eV": null, "emission_peak_if_radiative_eV": 0.98, "emission_width_at_300_K_eV": 0.86}}, "structure": {"cell": {"a": 8.122, "b": 16.041, "c": 3.534, "beta": 100.77}, "sites": [["Ca", "2a", 0, 0, 0], ["Ca", "4b", 0.112, 0.3824, 0.2933], ["Ca", "4b", 0.235, 0.1783, 0.6357], ["B", "2a", 0.3542, 0, 0.6758], ["B", "4b", 0.4194, 0.304, 0.0495], ["O", "2a", 0.1822, 0, 0.5869], ["O", "4b", 0.0569, 0.1453, 0.06], ["O", "4b", 0.2639, 0.3272, 0.8476], ["O", "4b", 0.4321, 0.2282, 0.2368], ["O", "4b", 0.4413, 0.0742, 0.7212], ["F", "2a", 0.7952, 0, 0.3928]], "relaxed_in": "r²SCAN", "starting_structure": "a measured one from the Crystallography Open Database"}, "ground_state": {"method": "r²SCAN", "program": "our DFT code", "energy_above_hull_meV_per_atom": 4, "magnetic_order": "none"}, "notes_on_the_results": {"notes": ["Aligned by the mean electrostatic potential, HSE06's valence-band top lies 0.81 eV below r²SCAN's, and its conduction-band bottom 0.34 eV above r²SCAN's, whose gap is 4.90 eV with the supercell's settings. Unless it is said below, a deep level stays put while those edges move, so its depth changes by that edge's shift.", "At a charge of +2, its nearest B (at first 1.38 Å away) moves about 0.4 Å outwards. At a charge of +1, with one unpaired electron and 80% of the atoms' spin on one B and two O, one O atom nearby moves 2.1 Å, into the empty site (so that the vacancy is then on that atom's site), and then has 1 B at 1.32 Å. At a charge of 0, its nearest B (at first 1.38 Å away) moves about 0.2 Å inwards.", "These energies put the crystal 4 meV per atom above its competing phases of other formulas, which is within the functional's error, so it is taken as level with them, which narrows the chemical potentials' range or fixes them.", "At a charge of +2 the defect can capture an electron from the conduction-band bottom, which frees 3.10 eV. The atoms then rearrange, by 8.0 amu^½ Å in mass-weighted distance, and give 2.12 eV to phonons, so the emission peaks at 0.98 eV. Of that relaxation, 0.53 eV is the correction for the cell's size, mostly for the ions' polarisation beyond it. The motion and its forces are only those within the cell. An atom moves by 1.5 Å or more, so that distance is too long if a like site lies nearer. By the forces that set off that motion, the phonons' mean energy is 42 meV, and so the Huang–Rhys factor is 51. That makes the band 0.70 eV wide at half its height in the cold, and 0.86 eV at 300 K. The two states' parabolas cross 0.11 eV up, which is the classical barrier to capture without light. Any error in HSE06's gap passes into these energies. One pair of parabolas doesn't describe so long a move, so the phonons' energy, the Huang–Rhys factor and the barrier can't be trusted. In our tests in GaN, this method's emission peaks were 0.15 to 0.9 eV too low.", "No run was made at a negative charge, since the search stops where PBEsol shows no level of the defect's own for more electrons, so such a state isn't ruled out.", "F₂ and O₂ are taken as no richer than at 1000 K and 1 bar, and all else is at 0 K. With the Fermi level less than 2.34 eV above the valence-band top its energy is below zero, so it would form until it had pushed the Fermi level back.", "At a charge of +1 the vacancy has moved from the site that is named to a neighbouring one, which may be of another kind. Only the nearest neighbours are listed, so longer bonds may be left out. HSE06 often makes so wide a gap too narrow, by a few tenths of an eV or, in the widest, by over 2 eV, so levels may lie further from one edge or both than is given, and one just inside the true gap may be missed. The edges' error also passes into the formation energies of charged states, and of those with a shallow or localised carrier."]}, "run_times": {"this_property": ["Our DFT code, r²SCAN single point (18 atoms, 48 k-points): 20 s on 4 vCPUs (Intel Xeon).", "Our DFT code, HSE06 single point with band energies (18 atoms, 24 k-points, bands at 1 k-point): 33 s on 16 vCPUs (AMD EPYC).", "Our DFT code, r²SCAN single point with band energies (18 atoms, 81 k-points, bands at 4 k-points): 35 s on 4 vCPUs (Intel Xeon).", "Our DFT code, r²SCAN DFPT Γ-point phonons, permittivity and Born charges with their ground state (18 atoms, 48 k-points, further k-points of its own for the field's response): 5 s on one H100 GPU.", "pydefect, finite-size charge corrections, 10 runs: 1 to 4 s each on 4 vCPUs, summing to 25 s.", "Its runs, timed or not, include those on the perfect crystal, and any on an element, but not those behind its hull of competing phases."]}}